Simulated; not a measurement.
{"formula": "La5Y3Sb8", "space_group": "R-3m", "property": "band gap", "method": {"name": "HSE06, without phonons or spin–orbit coupling, but for the values that name the coupling", "program": "dft", "known_error": "In our tests HSE06 closed several narrow gaps, of up to 0.3 eV, and an optical one of 0.75 eV. A zero can also be false where the real crystal has a lower symmetry."}, "caution": "The crystal's structure or ground state is in some doubt; see the notes after the results.", "values": {"band_gap_eV": 0.0, "band_gap_with_spin_orbit_eV": 0.0}, "structure": {"cell": {"a": 9.059, "c": 22.155}, "sites": [["La", "3a", 0, 0, 0], ["La", "3b", 0, 0, 0.5], ["La", "9d", 0.5, 0, 0.5], ["Y", "9e", 0.5, 0, 0], ["Sb", "6c", 0, 0, 0.2543], ["Sb", "18h", 0.1637, 0.8363, 0.5863]], "relaxed_in": "r²SCAN+rVV10", "starting_structure": "a calculated one from the Alexandria database"}, "ground_state": {"method": "r²SCAN+rVV10", "program": "dft", "energy_above_hull_meV_per_atom": 12, "band_gap_eV": 0.0, "band_gap_with_spin_orbit_eV": 0.0, "magnetic_order": "none"}, "notes_on_the_results": {"notes": ["The valence and conduction bands overlap, by at least 0.19 eV.", "When HSE06 is made self-consistent with spin–orbit coupling, any gap is still under 0.05 eV.", "The remaining notes are on the crystal's structure and ground state.", "The ground state's bands, in r²SCAN+rVV10, touch or overlap only slightly, and that functional can close a real gap."]}, "run_times": {"this_property": ["HSE06 single point with band energies (16 atoms, 3×3×3 k-mesh, bands at 4 k-points): 80 s on 16 vCPUs (Intel Xeon).", "HSE06+SOC single point with band energies (16 atoms, 3×3×3 k-mesh, bands at 2 k-points): 9.2 min on 16 vCPUs (Intel Xeon).", "Together these used 2.8 vCPU-hours."]}}